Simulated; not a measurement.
{"formula": "NaVO2F2", "space_group": "P2_1", "property": "electronic permittivity and Born charges", "method": {"name": "HSE06 perturbation theory, with the ions held, on the structure from r²SCAN", "program": "dft", "known_error": "In our tests of HSE06 on 19 crystals without moments, the electronic permittivity was typically 2% from the measured one, and at worst 35% too low."}, "notes": ["Those differ slightly, which adds to the error of any difference between the runs, and can by itself fail a check.", "The indices and the reflectance, at normal incidence, hold well below the gap and above the vibrations, and the polarisability is by Clausius and Mossotti's relation. A single permittivity is a mean over directions, and the single index and the reflectance follow from the mean electronic permittivity. The principal indices are listed lowest first, and the birefringence is their spread.", "Tensors have x along a and y in the plane of a and b, and a Born tensor is that of the atom at its site's listed position, with a row for each direction of the field. An element's sites are numbered in the structure's order.", "The structure's stability wasn't tested in HSE06.", "The remaining notes are on the crystal's structure and ground state.", "In a chromate or an alkali metal's vanadate, the gap in r²SCAN can be too wide, as four were by 15 to 23% in our tests."], "caution": "Some of these results are doubtful; see the notes after them.", "structure": {"cell": {"a": 6.38, "b": 3.532, "c": 7.151, "beta": 109.55}, "sites": [["Na", "2a", 0.1294, 0, 0.2143], ["V", "2a", 0.3638, 0.0394, 0.7854], ["O", "2a", 0.2162, 0.0427, 0.5582], ["O", "2a", 0.4065, 0.5116, 0.8598], ["F", "2a", 0.1237, 0.9988, 0.8873], ["F", "2a", 0.3587, 0.4985, 0.2423]], "relaxed_in": "r²SCAN", "starting_structure": "a measured one from the Crystallography Open Database"}, "values": {"electronic_permittivity": 2.99, "refractive_index": 1.73, "principal_refractive_indices": [1.528, 1.646, 1.985], "birefringence": 0.458, "reflectance_below_the_gap": 0.072, "electronic_polarisability_Å3_per_formula_unit": 7.24, "electronic_permittivity_tensor": [[2.36, 0, 0.1], [0, 3.94, 0], [0.1, 0, 2.68]], "born_charges_e": [{"site": "Na", "mean": 1.21, "tensor": [[1.37, 0, 0.03], [-0.01, 1.05, 0.05], [-0.05, 0.01, 1.22]]}, {"site": "V", "mean": 4.84, "tensor": [[3.44, 0.12, 0.09], [-0.03, 7.41, 0.23], [0.08, 0.67, 3.67]]}, {"site": "O1", "mean": -1.13, "tensor": [[-0.67, -0.01, -0.38], [-0.04, -0.52, -0.19], [-0.44, -0.05, -2.2]]}, {"site": "O2", "mean": -2.64, "tensor": [[-0.7, -0.12, -0.16], [-0.06, -5.92, -0.4], [-0.15, -0.61, -1.29]]}, {"site": "F1", "mean": -1.17, "tensor": [[-1.71, -0.06, 0.31], [-0.04, -1.01, 0.1], [0.3, 0, -0.79]]}, {"site": "F2", "mean": -1.12, "tensor": [[-1.73, -0.08, 0.11], [-0.12, -1.01, -0.08], [0.26, 0.04, -0.62]]}]}, "ground_state": {"method": "r²SCAN", "program": "dft", "energy_above_hull_meV_per_atom": 0, "magnetic_order": "none"}, "notes_on_the_results": {"notes": ["The field's k-mesh was a little too coarse. So HSE06's response is corrected by two thirds of the change that r²SCAN shows from that mesh to a converged one, since HSE06's electronic permittivity changed by about that share in our tests. Uncorrected, the mean electronic permittivity is 2.97."]}, "run_times": {"this_property": ["HSE06 single point (12 atoms, 16 k-points): 7 s on 16 vCPUs (AMD EPYC).", "HSE06 DFPT permittivity and Born charges with their ground state (12 atoms, 16 k-points): 2.8 min on 16 vCPUs (AMD EPYC).", "r²SCAN DFPT permittivity and Born charges with their ground state (12 atoms, 16 k-points): 93 s on 4 vCPUs (Intel Xeon).", "r²SCAN DFPT permittivity and Born charges with their ground state (12 atoms, 60 k-points, further k-points of its own for the field's response): 14 s on 16 vCPUs (AMD EPYC).", "Together these used 57 vCPU-minutes."]}}